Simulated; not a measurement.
{"formula": "Sr8IrGa2", "space_group": "C2/m", "property": "electric field gradients and quadrupole couplings", "method": {"name": "r²SCAN", "program": "dft", "known_error": "These runs use's own PAW data, which differ from the ground state's."}, "notes": ["The gradients are for atoms at rest. Vzz is the tensor's principal value of largest size. A coupling is the size of eQVzz/h, for the isotope's tabulated quadrupole moment Q (Stone, IAEA, INDC(NDS)-0833, 2021). A site's number counts its element's sites in the structure's order.", "Spin–orbit coupling is left out, which can move the gradients at and beside Ir. In our tests it moved some heavy elements' by next to nothing, and Bi's in Bi₂Se₃ by over half."], "caution": "Some of these results are doubtful; see the notes after them.", "structure": {"cell": {"a": 19.716, "b": 5.592, "c": 7.527, "beta": 106.47}, "sites": [["Sr", "4i", 0.0913, 0, 0.4104], ["Sr", "4i", 0.1542, 0, 0.9553], ["Sr", "4i", 0.2867, 0, 0.6921], ["Sr", "4i", 0.4685, 0, 0.1935], ["Ir", "2a", 0, 0, 0], ["Ga", "4i", 0.3141, 0, 0.2842]], "relaxed_in": "r²SCAN", "starting_structure": "a calculated one from the Alexandria database"}, "values": {"sites": {"Sr1": {"Vzz_1e21_V_per_m2": -5.17, "asymmetry": 0.89, "isotope": "87Sr", "quadrupole_coupling_size_MHz": 38.1, "highest_NQR_line_MHz": 5.92}, "Sr2": {"Vzz_1e21_V_per_m2": -1.98, "asymmetry": 0.75, "isotope": "87Sr", "quadrupole_coupling_size_MHz": 14.6, "highest_NQR_line_MHz": 2.32}, "Sr3": {"Vzz_1e21_V_per_m2": 2.08, "asymmetry": 0.19, "isotope": "87Sr", "quadrupole_coupling_size_MHz": 15.3, "highest_NQR_line_MHz": 2.55}, "Sr4": {"Vzz_1e21_V_per_m2": 3.56, "asymmetry": 0.47, "isotope": "87Sr", "quadrupole_coupling_size_MHz": 26.2, "highest_NQR_line_MHz": 4.29}, "Ir": {"Vzz_1e21_V_per_m2": -5.68, "asymmetry": 0.46, "Vzz_axis": "along b", "isotope": "191Ir", "quadrupole_coupling_size_MHz": 112, "highest_NQR_line_MHz": 58.0}, "Ga": {"Vzz_1e21_V_per_m2": -4.64, "asymmetry": 0.98, "isotope": "69Ga", "quadrupole_coupling_size_MHz": 19.2, "highest_NQR_line_MHz": 11.0}}}, "ground_state": {"method": "r²SCAN", "program": "dft", "energy_above_hull_meV_per_atom": 99, "magnetic_order": "none"}, "notes_on_the_results": {"notes": ["By Löwdin's projections in the DFT code, Ir's d orbitals hold 8.30 electrons, and dxy + dx²−y² − (dxz + dyz)/2 − dz² is −0.01, with z along the axis of Vzz. These counts move charge from anions to cations, so they compare only between sites with like neighbours, and to about 0.03 electron. A positive imbalance makes Vzz more positive, but uneven p orbitals, which aren't counted, often outweigh it.", "The gradient at Ir is less sure than the known error says.", "At Sr1, Sr2, Sr3, Sr4 and Ga, a coarser mesh of k-points may change the gradient by up to a quarter, or by 0.04 × 10²¹ V/m² where it is small.", "Where the asymmetry is near 1, Vzz's sign and axis say little."]}, "run_times": {"this_property": ["r²SCAN single point with electric field gradients (11 atoms, 540 k-points): 2.7 min on 4 vCPUs (Intel Xeon).", "r²SCAN single point with electric field gradients on a coarser k-mesh as a check (11 atoms, 243 k-points): 40 s on 4 vCPUs (Intel Xeon).", "r²SCAN single point (11 atoms, 243 k-points): 19 s on 16 vCPUs (AMD EPYC).", "Together these used 19 vCPU-minutes."]}}